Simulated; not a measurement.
{"formula": "IrSi3", "space_group": "P6_3mc", "property": "relaxed structure and ground state", "method": {"name": "MS2", "program": "VASP 6.6.1", "in_general": "The crystal is relaxed with density functional theory in VASP, a plane-wave PAW code, using MS2, a meta-GGA functional, with spin. DFT starts from a learned potential's guess (PET-MAD or PET-OMat) where that lies near the starting structure, and from the starting structure too where the guess goes far. A few collinear magnetic orders are tried wherever a moment survives, and the relaxation keeps the starting symmetry unless such an order lowers it. All this is at 0 K, for perfectly ordered crystals, without zero-point energy, spin–orbit coupling, a Hubbard U or long-range dispersion forces. VASP gives the energies, forces and stresses, and our own optimiser moves the atoms and the cell, with the stress corrected for the finite cutoff. In our tests, runs on one structure settled in states up to 0.17 eV per atom apart, and volumes were up to 8% too small."}, "structure": {"cell": {"a": 4.734, "c": 6.267}, "sites": [["Ir", "2b", "1/3", "2/3", 0], ["Si", "6c", 0.167, 0.833, 0.3326]], "relaxed_in": "MS2", "starting_structure": "a calculated one from the Materials Project", "before_relaxation": {"space_group": "P6_3mc", "cell": {"a": 4.778, "c": 6.423}, "sites": [["Ir", "2b", "1/3", "2/3", 0], ["Si", "6c", 0.1673, 0.8327, 0.3268]]}}, "values": {"volume_Å3_per_atom": 15.2, "density_g_per_cm3": 7.55, "formation_energy_eV_per_atom": 0.293, "band_gap_eV": 0.0, "magnetic_order": "none"}, "notes_on_the_results": {"notes": ["Relaxed IrSi₃: space group P6_3mc, 8 atoms in the primitive cell, 15.20 Å³ per atom, 7.55 g/cm³", "Neighbours: Ir has 9 Si (3 at 2.49 and 6 at 2.59 Å). Si has 4 Si (2 at 2.36 and 2 at 2.37 Å) and 3 Ir (1 at 2.49 and 2 at 2.59 Å).", "Formation energy: 0.293 eV per atom, from fcc Ir (space group Fm-3m) and Si (space group Fd-3m).", "Magnetism: no moments survive from a start with parallel spins.", "Band gap (MS2): none, so it is a metal. The density of states at the Fermi level, averaged over about 0.1 eV, is 0.75 per eV per atom."]}, "run_times": {"this_calculation": ["The learned potential PET-MAD, first guess at the structure, which DFT may not use (8 atoms): 11 s on 4 vCPUs (Intel Xeon).", "VASP, MS2 single point, 2 runs (8 atoms): 64 s (48 k-points, spin-polarised, light settings) and 76 s (567 k-points) on 4 vCPUs (AMD EPYC).", "The learned potential PET-OMat, finite-difference Hessian to precondition DFT's relaxation, 2 runs (8 atoms): 9 s each on 4 vCPUs.", "VASP, MS2 relaxation (8 atoms, 245 k-points, 4 steps): 2.6 min on 4 vCPUs (AMD EPYC).", "VASP, MS2 relaxation (8 atoms, 567 k-points, 3 steps): 2.5 min on 16 vCPUs (AMD EPYC).", "VASP, MS2 single point with band energies (8 atoms, 567 k-points, bands at 104 k-points): 4.7 min on 4 vCPUs (AMD EPYC).", "Together these used 81 vCPU-minutes."]}}